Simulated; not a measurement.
{"formula": "Mn2IrS6", "space_group": "P-1", "property": "dielectric response", "method": {"name": "PBEsol+U (U = 3.9 eV on Mn) perturbation theory, at 0 K", "program": "dft", "known_error": "In our tests of PBEsol on magnetic insulators, nearly all with a U, the electronic permittivity was typically 17% above the measured one (17 crystals, whose mean errors ran from 5 to 40%), and the static one typically 15% off, mostly too high, and at worst by about 43% (19, many measured at room temperature), but no tested crystal was made of layers or chains."}, "notes": ["The values leave out spin–orbit coupling.", "The remaining notes are on the crystal's structure and ground state.", "r²SCAN+rVV10 can choose the wrong magnetic order, or give one to a crystal that really has none."], "caution": "The crystal's structure or ground state is in some doubt; see the notes after the results.", "structure": {"cell": {"a": 6.533, "b": 7.678, "c": 7.791, "alpha": 97.86, "beta": 102.36, "gamma": 115.08}, "sites": [["Mn", "2i", 0.234, 0.1549, 0.1531], ["Mn", "2i", 0.2485, 0.8302, 0.8364], ["Ir", "2i", 0.2822, 0.4987, 0.4991], ["S", "2i", 0.116, 0.7234, 0.5156], ["S", "2i", 0.1269, 0.4064, 0.1723], ["S", "2i", 0.1281, 0.0759, 0.8365], ["S", "2i", 0.3597, 0.2288, 0.4737], ["S", "2i", 0.378, 0.9244, 0.1532], ["S", "2i", 0.391, 0.5975, 0.8235]], "relaxed_in": "r²SCAN+rVV10", "starting_structure": "a calculated one from the Alexandria database"}, "values": {"static_permittivity": null, "electronic_permittivity": null, "ionic_permittivity": null, "refractive_index": null, "principal_refractive_indices": null, "birefringence": null, "reflectance_below_the_gap": null, "electronic_polarisability_Å3_per_formula_unit": null, "static_permittivity_tensor": null, "electronic_permittivity_tensor": null, "born_charges_e": null, "infrared_active_frequencies_cm-1": null, "permittivity_that_each_adds": null, "other_optical_frequencies_cm-1": null, "highest_polar_longitudinal_frequency_cm-1": null}, "ground_state": {"method": "r²SCAN+rVV10", "program": "dft", "energy_above_hull_meV_per_atom": 64, "magnetic_order": "antiferromagnetic"}, "notes_on_the_results": {"notes": ["No permittivity is given. In r²SCAN+rVV10 the gap is under 0.3 eV, so the crystal was relaxed again in PBEsol+U, with a U of 3.9 eV on Mn. These results are for that crystal, and the structure that is given is the one from which it began. The new cell is 2.4% larger. In PBEsol+U the crystal has no gap, so it screens a steady field completely.", "The remaining notes are on the crystal's structure and ground state.", "The crystal's relaxation began in space group C2/m with 9 atoms in the primitive cell, and didn't keep that symmetry.", "Against the structure on which the magnetic orders were first compared, the lowest one's relaxation shifts atoms by up to 0.22 Å.", "The ground state's band edges weren't searched for again with spin–orbit coupling, so its gap with that may be too wide.", "Calculated moments can open a gap as narrow as this crystal's in one that is really a metal, as r²SCAN's do in TaSe₂, though a real gap may also be wider."]}, "run_times": {"this_property": ["r²SCAN+U+rVV10 single point, 7 runs (36 atoms, spin-polarised): from 14 s (18 k-points) to 2.1 min (96 k-points) on 16 vCPUs, summing to 4.8 min.", "r²SCAN+U+rVV10 search for the lowest filling of the orbitals (36 atoms, 6 k-points, spin-polarised, light settings): 29 s on 16 vCPUs (Intel Xeon).", "r²SCAN+U+rVV10 relaxation, 2 runs (36 atoms, spin-polarised): 74 s (72 k-points, 2 steps) and 96 s (32 k-points, 8 steps) on 16 vCPUs (Intel Xeon).", "PBEsol+U single point, 6 runs (36 atoms, 18 k-points, spin-polarised): 14 to 39 s each on 16 vCPUs (Intel Xeon), summing to 2.6 min.", "PBEsol+U search for the lowest filling of the orbitals (36 atoms, 6 k-points, spin-polarised, light settings): 56 s on 4 vCPUs (Intel Xeon).", "PBEsol+U relaxation, 3 runs (36 atoms, spin-polarised): from 2.0 min (32 k-points, 8 steps) to 4.8 min (72 k-points, 7 steps) on 16 vCPUs (Intel Xeon), summing to 9.2 min.", "PBEsol+U single point with band energies, 3 runs (36 atoms, 160 k-points, spin-polarised): from 38 s (bands at 15 k-points) to 4.0 min (bands at 44 k-points) on 16 vCPUs, summing to 6.7 min.", "Together these used 7.2 vCPU-hours."]}}